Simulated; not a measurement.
{"formula": "La5CoIrAu2", "space_group": "Cmc2_1", "property": "Mössbauer parameters", "of": {"nucleus": "197Au"}, "method": {"name": "r²SCAN", "program": "dft", "known_error": "Those of linear gold(I) were 11 to 38% too small, and those of square-planar gold(III) up to 1.9 mm/s off, most of all where the measured one is near zero."}, "notes": ["Spin–orbit coupling is left out, which can move the gradients at and beside Ir and Au. In our tests it moved some heavy elements' by next to nothing, and Bi's in Bi₂Se₃ by over half.", "Where the asymmetry is near 1, the signs and Vzz's axis say little.", "The line was fitted to shifts from −1.47 to +2.45 mm/s, so one outside that range may be further off.", "The remaining notes are on the crystal's structure and ground state.", "r²SCAN puts the magnetic metals Cr, Fe and Co too low in energy beside many of their compounds, so one that has been made can seem unstable, most of all where that element is among its competing phases."], "values": {"sites": {"Au1": {"isomer_shift_mm_per_s": null, "quadrupole_splitting_mm_per_s": 1.33, "Vzz_1e21_V_per_m2": 10.9, "asymmetry": 0.99}, "Au2": {"isomer_shift_mm_per_s": null, "quadrupole_splitting_mm_per_s": -2.02, "Vzz_1e21_V_per_m2": -18.9, "asymmetry": 0.2, "Vzz_axis": "at 90° to its shortest bond (to La)"}}}, "structure": {"cell": {"a": 4.465, "b": 17.721, "c": 12.513}, "sites": [["La", "4a", 0, 0.0023, 0], ["La", "4a", 0, 0.1477, 0.2622], ["La", "4a", 0, 0.1943, 0.6238], ["La", "4a", 0, 0.2059, 0.921], ["La", "4a", 0, 0.4707, 0.2515], ["Co", "4a", 0, 0.0775, 0.7777], ["Ir", "4a", 0, 0.3037, 0.2738], ["Au", "4a", 0, 0.3772, 0.5788], ["Au", "4a", 0, 0.3863, 0.9493]], "relaxed_in": "r²SCAN", "starting_structure": "a calculated one from the Alexandria database"}, "ground_state": {"method": "r²SCAN", "program": "dft", "energy_above_hull_meV_per_atom": 95, "magnetic_order": "none"}, "notes_on_the_results": {"notes": ["The parameters are for atoms at rest. Velocities are for the γ ray of 77.3 keV. The splitting has the sign of eQVzz, for the ground level's tabulated quadrupole moment Q of +547 mb (Stone, IAEA, INDC(NDS)-0833, 2021). A site's number counts its element's sites in the structure's order.", "At Au1 the isomer shift comes out as +7.43 mm/s.", "At Au1 the asymmetry is so near 1 that the quadrupole splitting and Vzz have no sign.", "At Au2 the isomer shift comes out as +7.35 mm/s.", "By Löwdin's projections in the DFT code, Au1's d orbitals hold 9.61 electrons, and dxy + dx²−y² − (dxz + dyz)/2 − dz² is 0.00, with z along the axis of Vzz; Au2's d orbitals hold 9.59 electrons, and dxy + dx²−y² − (dxz + dyz)/2 − dz² is −0.03, with z along the axis of Vzz. These counts move charge from anions to cations, so they compare only between sites with like neighbours, and to about 0.03 electron. A positive imbalance makes Vzz more positive, but uneven p orbitals, which aren't counted, often outweigh it.", "The isomer shift is against a source in Pt, from the density at the nucleus by a straight line that is fitted to the measured shifts of 12 sites. It misses those by nearly a fifth of their range, so the shift isn't given as a value."]}, "run_times": {"this_property": ["r²SCAN single point with electric field gradients (18 atoms, 432 k-points): 1.8 min on 16 vCPUs (Intel Xeon).", "r²SCAN single point with electric field gradients on a coarser k-mesh as a check (18 atoms, 180 k-points): 2.4 min on 4 vCPUs (Intel Xeon).", "r²SCAN single point (18 atoms, 180 k-points): 1.7 min on 16 vCPUs (Intel Xeon).", "Together these used 65 vCPU-minutes."]}}